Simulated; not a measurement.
{"formula": "Ag6TaVS8", "space_group": "P-4m2", "property": "band gap under pressure", "method": {"name": "r²SCAN+rVV10, from cells of slightly less and more volume with the shape and atoms relaxed, at 0 K", "program": "dft", "known_error": "In our tests of r²SCAN on nine mostly stiff crystals without moments, the gap's dE/d ln V was on average 1.0 eV from the measured one and its dE/dP 7 meV per GPa, though a soft crystal's error per GPa can be many times that."}, "notes": ["The slopes leave out spin–orbit coupling, which can change them.", "The remaining notes are on the crystal's structure and ground state.", "r²SCAN+rVV10 puts Cu's and Ag's filled d levels too high, so such a compound's gap is typically 0.6 to 1.1 eV too narrow, and can close."], "caution": "Some of these results are doubtful; see the notes after them.", "structure": {"cell": {"a": 8.437, "c": 5.973}, "sites": [["Ag", "1a", 0, 0, 0], ["Ag", "1b", 0.5, 0.5, 0], ["Ag", "4i", 0.2479, 0.2479, 0.5], ["Ta", "1c", 0.5, 0.5, 0.5], ["V", "1d", 0, 0, 0.5], ["S", "4j", 0.2159, 0, 0.2827], ["S", "4k", 0.2738, 0.5, 0.2752]], "relaxed_in": "r²SCAN+rVV10", "starting_structure": "a calculated one from the Open Quantum Materials Database"}, "values": {"gap_slope_with_pressure_meV_per_GPa": 32.3, "gap_slope_with_log_volume_eV": -0.86, "least_direct_gap_slope_with_log_volume_eV": null, "hydrostatic_bulk_modulus_GPa": 26.5}, "ground_state": {"method": "r²SCAN+rVV10", "program": "dft", "energy_above_hull_meV_per_atom": 46, "band_gap_eV": 1.02, "band_gap_with_spin_orbit_eV": 0.97, "magnetic_order": "none"}, "notes_on_the_results": {"notes": ["With 2% less and more volume (steps of 0.02 in ln V), and the shape and atoms relaxed, the pressure changes by +0.55 and −0.51 GPa, which is a bulk modulus of 26.5 GPa. Each 1% of volume changes a by 0.33% and c by 0.34%.", "The r²SCAN+rVV10 gap changes by +16 meV when squeezed and by −18 meV when stretched, so dE/d ln V is −0.86 eV and dE/dP is 32.3 meV per GPa.", "The least direct gap is given no slope, since the cell folds the bands of a smaller one.", "A slope of under 1 eV in the volume is within the method's error, so even its sign is unsure."]}, "run_times": {"this_property": ["r²SCAN+rVV10 relaxation in a fixed cell, 5 runs (16 atoms, 175 k-points): from 24 s (1 step) to 46 s (4 steps) on 16 vCPUs (AMD EPYC), summing to 2.9 min.", "r²SCAN+rVV10 single point with band energies, 3 runs (16 atoms, 24 k-points, bands at 31 k-points): 13 to 16 s each on 16 vCPUs (AMD EPYC), summing to 44 s.", "Together these used 59 vCPU-minutes."]}}